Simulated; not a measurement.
{"formula": "MgZn4Ga5", "space_group": "C2/m", "property": "optical response and colour of a metal", "method": {"name": "r²SCAN", "program": "dft", "known_error": "In our tests on 21 metals, its reflectance near 633 nm missed the measured one by 4 percentage points in the median, but by 19 to 28 in copper, TiN and AuAl₂, and in an earlier test by 38 in VN."}, "notes": ["The spectrum is that of independent particles, without local fields or spin–orbit coupling. The free electrons' damping isn't calculated, but taken as 0.1 eV. The transitions between bands are smeared by 0.1 eV, and their lifetimes, which would smooth peaks and dips, are left out.", "A reflectance is a flat surface's at normal incidence, and the colour is that of its mirror reflection in daylight. They and ε are means over polarisations. The film is free-standing and has that mean ε, and the sunlight is AM1.5G. The sphere is far smaller than the wavelength, and a value for a range is a mean over photon energy.", "The lowest plasmon is taken as the first energy at which ε₁ rises through zero with an ε₂ under 2, or under 5 if that zero is sharp. The strongest peak of energy loss can lie far higher. Over 8 eV ε₁ often grazes zero, so the plasmon can be many eV wide, and another zero could have counted. Its energy hasn't been tested against measurement."], "caution": "The crystal's structure or ground state is in some doubt; see the notes after the results.", "structure": {"cell": {"a": 15.985, "b": 4.13, "c": 7.335, "beta": 132.58}, "sites": [["Mg", "2a", 0, 0, 0], ["Zn", "4i", 0.1806, 0, 0.951], ["Zn", "4i", 0.481, 0, 0.2694], ["Ga", "2c", 0, 0, 0.5], ["Ga", "4i", 0.3116, 0, 0.479], ["Ga", "4i", 0.3007, 0, 0.8156]], "relaxed_in": "r²SCAN", "starting_structure": "a calculated one from the Alexandria database"}, "values": {"unscreened_plasma_energy_of_free_electrons_eV": 5.42, "least_unscreened_plasma_energy_over_polarisations_eV": 4.67, "polarisation_of_plasmon_and_onset": "in the direction in which the crystal conducts best", "lowest_plasmon_eV": 13.23, "interband_onset_eV": null, "reflectance_percent": {"450 nm": 76, "550 nm": 74, "633 nm": 74, "650 nm": 74}, "permittivity_at_633_nm": {"ε1": -21, "ε2": 41}, "interband_ε2": {"0.5 eV": 108, "0.75 eV": 97, "1 eV": 67, "1.25 eV": 60, "1.5 eV": 50, "2 eV": 39, "3 eV": 15, "5 eV": 2.7}, "plasmonic_quality_−ε1/ε2_at_633_nm": 0.51, "colour_CIELAB": {"L*": 89, "a*": 0, "b*": -1, "C*": 1}, "sunlight_absorbed_by_an_opaque_piece_percent": 25, "daylight_through_a_10_nm_film_percent": 9, "width_of_hyperbolic_range_eV": 0.0, "absorption_of_a_small_sphere_in_water_um2_per_um3": {"400 to 700 nm": 6.7, "700 to 1350 nm": 2.5}, "mean_interband_ε2_from_800_to_2500_nm": 74}, "ground_state": {"method": "r²SCAN", "program": "dft", "energy_above_hull_meV_per_atom": 102, "magnetic_order": "none"}, "notes_on_the_results": {"notes": ["The free electrons' plasma energy is 5.42 eV (5.8 along b, 5.7 at 9° from c and 4.7 nearly perpendicular to the bc plane). The plasmon is given for light polarised in the direction in which the crystal conducts best. With the transitions between bands, the lowest plasmon lies at 13.23 eV, where that polarisation's ε₁ rises through zero and ε₂, with the free electrons' part, is 0.31.", "For light polarised in the direction in which the crystal conducts best, the ε₂ of the transitions between bands is already over 1 at 0.3 eV, the lowest energy that is looked at, so no onset is given. A clear window, in which it stays under 1 just above the plasmon, is looked for only where the plasmon lies under 5 eV.", "At 633 nm, depending on the polarisation, the reflectance runs from 69 to 77%, a contrast of 8 points.", "The absorption of a small sphere of it in water has no strong, clear peak between 0.5 and 5 eV, but rises to 62 μm² per μm³ by 5 eV. The sphere's plasmon needs ε₁ near −3.5 and a small ε₂.", "From 0.59 eV to 0.68 eV, ε₁ is negative for one polarisation and positive for another. But to count as hyperbolic it has to be larger in size than ε₂ in both, and no such range is 0.05 eV wide. Within that stretch it comes nearest at 0.64 eV, where ε is −57 + 107i along b and 3.1 + 111i at 66° from c.", "The remaining notes are on the crystal's structure and ground state.", "The crystal's relaxation moved far from the starting structure."]}, "run_times": {"this_property": ["r²SCAN single point with independent-particle optics (10 atoms, 392 k-points, 196-point k-mesh for the optics, 116 bands, k·p interpolation between the k-points): 40 s on 16 vCPUs (AMD EPYC)."]}}